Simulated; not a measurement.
{"property": "core-level binding energies and their shifts (XPS)", "surface": "bare monoclinic ZrO₂(-111)", "species": "HF (hydrogen fluoride), adsorbed whole. Its F is bonded to 1 Zr of the surface. It donates 1 hydrogen bond.", "structure_from": "r²SCAN+rVV10 in our DFT code relaxed it, after a search with a learned potential. It's the lowest structure found in which the adsorbate stays whole, but the search also met a lower product of a reaction. In that functional it lies at -0.43 eV from the clean slab and the free adsorbate.", "series": ["Core levels after adsorption of the hydrides of C, N, O and F on bare monoclinic ZrO₂(-111), changing the element", "Core levels after adsorption of the hydrogen halides on bare monoclinic ZrO₂(-111), changing the halogen", "Core levels after adsorption of fluorinating gases on bare monoclinic ZrO₂(-111), changing the gas", "Core levels after adsorption of HF on bare oxides, changing the oxide", "Core levels after adsorption of HF on monoclinic ZrO₂(-111), changing how the surface is ended"], "slab": "The slab was cut from the bulk crystal, with 3 trilayers, of which the lowest is held. Its back is bare and relaxed. Here its cell has 72 O, 36 Zr, F and H in all, on 1.33 nm², which makes 0.75 of the added species per nm².", "definition": "A binding energy is the energy that takes one electron out of that atom's core shell, with the other electrons relaxed and the nuclei held, as in the main line of an X-ray photoelectron spectrum (XPS). It counts from the clean face's vacuum level, with the substrate's own lines held where they are on the clean face, as spectra are aligned in practice. A measured spectrum counts from the sample's Fermi level, and so lies several eV lower, so it's the distances between the lines here, the substrate's included, that compare with one. A shift is this line less the other, so that a positive one is a higher binding energy. Its initial-state part is the change in the depth of the shell's Kohn–Sham level without a hole, and its final-state part is the rest, which is negative where the hole is better screened. Satellites, multiplets and vibrations are left out.", "method": "Plane-wave PAW DFT in VASP 6.6.1, in r²SCAN, HSE06 and PBEsol, all on that one structure, with a cutoff of 450 eV, real-space projectors, Gaussian smearing of 0.05 eV, the Γ point, and the Coulomb kernel cut off across the vacuum. The PAW files are O, Zr_sv, F and H. Each energy is the difference of two self-consistent total energies, with and without the hole (ΔSCF). The hole is spherical and has no spin, and the rest of the core is frozen. The runs have no spin. The electron leaves the slab. Our own classical correction turns the thin slab, with a hole in every cell, into a thick solid with one hole. It treats the hole as a charge in a layered dielectric (after Komsa and Pasquarello, Phys. Rev. Lett. 110, 095505, 2013), whose permittivity is the slab's own answer to a field in r²SCAN. With a hole the bands' fillings are held, with few or no empty bands, so VASP's warnings of too few bands and of their order are expected. The energy is minimised until a step gains under 3 meV, or for at most 16 steps (twice, if those still gain over 30), in PBEsol from the ground state's orbitals, and then in each other functional from the last one's. That aims at the state which grows out of the ground state, though where the hole pulls an empty level down, electrons can drift into it. Charges are Bader's, from critic2, and count the hole's own. They're only a rough guide to a shift, since a hole makes its atom's basin swell, and the border between two atoms of one element moves easily. So a species' gain of Bader electrons overstates what the hole draws from the slab, most of all where its atom is bonded to the surface. A bond here is a distance within about 0.4 Å of the sum of two covalent radii.", "scale": "The calculation gives only differences, so each functional is made to match one measured line of each element, which no shift depends on: F 1s at 694.31 eV in HF gas (as given by Beach, 1985); Zr 3d5/2 at 178.8 eV from the Fermi level in zirconium (as given by the X-Ray Data Booklet), with HSE06 made to match r²SCAN on ZrCl4 gas instead; O 1s at 539.9 eV in H2O gas (as given by Ozaki et al., 2016). ", "known_errors": "Our lab check was on OH, water and small molecules on oxides, half of them on TiO₂. r²SCAN missed 14 measured shifts between two lines of one element in one sample by 0.30 eV on average, or 11% of their mean size (HSE06 by 0.31 eV and PBEsol by 0.29 eV), and by 1.1 at most, and had the right sign in 14 of the 14 of 0.2 eV or more. It missed 4 distances between lines of unlike elements by 0.34 eV on average, or 0.16% (HSE06 by 0.26 eV and PBEsol by 0.53 eV), and by 0.5 at most. That met our own marks. It had no case like this one, with such a species on this sort of substrate, so these values' errors may be larger. A transition metal's own line in a compound is less sure: r²SCAN missed 6 measured shifts of Ti, Cr, Fe and Co between gases by 0.45 eV on average, or 18% (HSE06 by 0.30 eV). The scale of Zr is set in a metallic crystal, and carries over to other materials less well. On such scales r²SCAN's binding energies of gases were off from measurements by -0.1 to +0.1 eV for Sn, -1.2 to -0.3 eV for Ti, -1.1 to -0.3 eV for Cr, +0.3 to +0.4 eV for Fe and +0.2 to +0.9 eV for Co (at most 0.3%), and no other element was tested. A distance between such a line and another element's has that error too, and shifts between like compounds should be surer. On the molecules by which we chose the PAW files, r²SCAN's shifts differed on average from those of all-electron PySCF, whose whole core relaxes, by 0.03 eV for F (3%; 8 molecules; 0.01 eV in the final-state part alone), 0.05 eV for Zr (2%; 4 molecules; 0.05 eV in the final-state part alone) and 0.03 eV for O (2%; 8 molecules; 0.05 eV in the final-state part alone). In tests on a few insulators and semiconductors, a line moved by 0.03 eV on average and 0.16 at most with the holes twice as far apart, at the same coverage (21 holes, in PBEsol); by 0.03 eV on average and 0.10 at most with a thicker slab (9 holes, in PBEsol); by 0.01 eV on average and 0.08 at most with a finer k-mesh (15 holes, in PBEsol); by 0.03 eV on average and 0.13 at most with a cutoff of 600 eV and exact projectors (9 holes, in r²SCAN). Between our thin slabs of one compound, the distance of the substrate's own lines from each other varies by up to about 0.4 eV (0.7 in SrTiO₃). No shift of a surface species from a free molecule was checked against measurements, and such a one also has the error of the face's vacuum level. The lines are for this coverage, and include the field of the species in the other cells. In three PBEsol tests outside metals, a quarter of the coverage moved a line by 0.14 to 0.37 eV, or 14 to 27% of the species' change to the vacuum level. A line also depends on its structure: bonds 0.02 Å shorter moved one molecule's Hf 4f by 0.22 eV.", "substrate": {"about": "Its own lines are of a hole on one atom near the clean slab's middle, which is only 4 Å under its outermost atoms, moved by their initial-state shifts to the mean of that element's atoms there.", "binding_energy_eV": {"Zr 3d5/2": {"r²SCAN": 186.73, "HSE06": 186.76, "PBEsol": 186.43}, "O 1s": {"r²SCAN": 535.15, "HSE06": 535.18, "PBEsol": 535.34}}, "standard_deviation_of_those_atoms'_levels_in_r²SCAN_eV": {"Zr": 0.09, "O": 0.29}, "electronic_permittivity_in_the_slab's_middle_in_r²SCAN": 4.9, "change_of_the_vacuum_level_from_the_clean_face's_in_r²SCAN_eV": 0.27}, "lines": [{"line": "F 1s", "atom": "F1", "which_is": "F in HF, bonded to H, and to Zr of the surface", "atoms_like_it_with_itself": 1, "bond_lengths_ang": {"H": [0.99], "surface Zr": [2.45]}, "hydrogen_bonds": ["donated to O, 1.52 Å from the H"], "height_over_the_clean_face's_outermost_heavy_atom_ang": 1.4, "binding_energy_eV": {"r²SCAN": 691.0, "HSE06": 690.97, "PBEsol": 690.95}, "shifts": [{"from": "free HF's F bonded to H", "eV": {"r²SCAN": -3.31, "HSE06": -3.34, "PBEsol": -3.36}, "initial-state_part_in_r²SCAN_eV": -0.39, "final-state_part_in_r²SCAN_eV": -2.92}], "in_r²SCAN": {"bader_charge_without_and_with_the_hole_e": [-0.81, -0.02], "species'_gain_of_bader_electrons_with_the_hole": 0.21, "correction_for_the_hole's_images_already_included_eV": 2.46}}, {"line": "Zr 3d5/2", "atom": "Zr2", "which_is": "surface Zr bonded to 6 O, and to F of the species", "atoms_like_it_with_itself": 1, "bond_lengths_ang": {"O": [1.98, 2.02, 2.19, 2.28, 2.3, 2.31], "species F": [2.45]}, "height_over_the_clean_face's_outermost_heavy_atom_ang": -0.8, "binding_energy_eV": {"r²SCAN": 186.81, "HSE06": 186.86, "PBEsol": 186.5}, "shifts": [{"from": "the substrate's own line", "eV": {"r²SCAN": 0.08, "HSE06": 0.09, "PBEsol": 0.08}, "initial-state_part_in_r²SCAN_eV": -0.04, "final-state_part_in_r²SCAN_eV": 0.12}], "in_r²SCAN": {"bader_charge_without_and_with_the_hole_e": [2.64, 2.69], "correction_for_the_hole's_images_already_included_eV": 2.12}}], "agreement_of_the_functionals": {"shifts_whose_sign_they_agree_on": 1, "shifts_whose_sign_they_disagree_on": 0, "other_shifts_within_0.1_eV_of_zero_in_one_or_more": 1, "their_mean_span": "0.03 eV, or 2% of the shifts' mean size"}, "clean_face's_top_atoms'_binding_energies_in_r²SCAN_eV": ["Zr bonded to 6 O, 1.4 Å deep: 186.75", "Zr bonded to 7 O, 1.4 Å deep: 186.50"], "structure": {"about": "In Å, with z along the outward normal. The atoms with lines are numbered, and the rest of the species and the slab's nearest atoms follow.", "cell_ang": [[11.97, 0.0, 0.0], [-4.981, 11.115, 0.0], [0.0, 0.0, 21.0]], "atoms": ["F1 0.00 0.00 0.00", "Zr2 -0.37 -0.96 -2.23", "H 0.60 0.49 -0.61", "O 1.04 0.87 -2.02", "O 1.22 -1.86 -1.44", "O 0.60 -1.55 -3.90", "O -1.55 -2.77 -1.94", "O -1.47 1.02 -1.98", "O -2.23 -0.82 -3.57", "Zr -0.30 2.60 -2.58", "Zr 2.30 -2.61 -2.88", "Zr 2.89 1.32 -2.83", "Zr -3.45 -2.38 -2.85", "O 1.72 3.15 -2.70"]}, "run_times": ["the ground state of a slab in VASP, in PBEsol and then r²SCAN and then HSE06, with its answer to a field (110 atoms): 1,820 s on 16 vCPUs (AMD EPYC).", "a core hole of a slab in VASP, in PBEsol and then r²SCAN and then HSE06, 2 runs (110 atoms): 1,196 to 1,656 s each on 16 vCPUs (AMD EPYC)."]}